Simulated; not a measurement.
{"formula": "NiGaTe2", "space_group": "I-42d", "property": "plasma frequency and Fermi velocity", "method": {"name": "r²SCAN+rVV10", "program": "The DFT code and BoltzTraP2 26.3.1", "known_error": "In our tests on 28 metals, its plasma frequencies missed the measured ones by 13% in the median and were mostly too high, most of all in the magnets Fe and FeSn, at 1.7 and 2.6 times the measured."}, "notes": ["BoltzTraP2 interpolated the bands from 278 irreducible k-points. The sums over the Fermi surface are at 300 K, without spin–orbit coupling. The plasma frequency is Drude's, unscreened. All electrons are taken to have one mean free path λ, which isn't calculated. Correlations that make electrons heavier are left out.", "These are the figures of the magnetic order that is given, and can change much with that order."], "caution": "The crystal's structure or ground state is in some doubt; see the notes after the results.", "structure": {"cell": {"a": 5.918, "c": 11.74}, "sites": [["Ni", "4a", 0, 0, 0], ["Ga", "4b", 0, 0, 0.5], ["Te", "8d", 0.2214, 0.25, 0.125]], "relaxed_in": "r²SCAN+rVV10", "starting_structure": "a calculated one from the Alexandria database"}, "values": {"plasma_frequency_eV": 3.1, "rms_fermi_velocity_1e5_m_per_s": 4.18, "resistivity_times_mean_free_path_1e-16_ohm_m2": 23.4, "lowest_plasma_frequency_eV": 2.99, "highest_plasma_frequency_eV": 3.3, "resistivity_times_mean_free_path_along_best_axis_1e-16_ohm_m2": 20.5, "resistivity_times_mean_free_path_along_worst_axis_1e-16_ohm_m2": 25.2, "spin_polarisation_of_current_percent": 3}, "ground_state": {"method": "r²SCAN+rVV10", "program": "dft", "energy_above_hull_meV_per_atom": 114, "magnetic_order": "ferromagnetic"}, "notes_on_the_results": {"notes": ["The plasma frequency is 2.99 eV in the ab plane and 3.30 along c, with a root mean square of 3.10.", "The resistivity times λ is 25.2 × 10⁻¹⁶ Ω m² in the ab plane and 20.5 along c, with a harmonic mean of 23.4.", "The mean plasma frequency is 2.22 eV for the majority spin and 2.16 eV for the minority spin, which add in squares. In these sums the two spins have 0.20 and 0.34 states per eV and atom, with root-mean-square velocities of 4.91 and 3.68 × 10⁵ m/s. With one relaxation time, the current's spin polarisation is 3%, in favour of the majority spin.", "The remaining notes are on the crystal's structure and ground state.", "DFT often gives a metal weak moments that the real one lacks, so this one's may not be real.", "The Ni ions lie on a symmetry axis and, by a rough count from the net moment, may have their d level partly filled, and no run started from a Jahn–Teller distortion that alternates from ion to ion. So r²SCAN+rVV10 could have missed a gap that needs such a distortion, or an order of the orbitals or charges."]}, "run_times": {"this_property": ["r²SCAN+rVV10 single point with band energies, 5 runs (8 atoms, 432 k-points, spin-polarised): from 28 s (bands at 105 k-points) to 99 s (bands at 320 k-points) on 16 vCPUs, summing to 4.3 min.", "BoltzTraP2, band interpolation and Boltzmann transport, 3 runs (8 atoms, 8 bands): from 8 s (46 irreducible k-points) to 8 s (278 irreducible k-points) on 4 vCPUs (AMD EPYC), summing to 24 s.", "Together these used 70 vCPU-minutes."]}}